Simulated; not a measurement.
{"fragment": "C2H4", "formula": "C2H4", "face": "Ru(10-15)", "about": "Part of a network of reactions for the thermal atomic layer deposition of Ru on itself. The slab was cut from the crystal at rev-vdW-DF2's lattice (a = 2.711, c = 4.276 Å), and is 7.2 Å thick, with its lowest 50% of atoms held. It has narrow (0001) terraces, between steps of both close-packed sorts. In rev-vdW-DF2's tests of this slab with Cl, CO and an adatom, a finer k-mesh than the energies' moved an energy of adsorption by up to 0.01 eV (0.6%), a wider cell (where the site was the same) by 0.01 eV (0.6%), and more held layers by 0.13 eV (7.0%), where the percentages are of those energies' mean size.", "method": "Plane-wave PAW DFT. rev-vdW-DF2 made the structures and vibrations, from starts that learned potentials proposed, and r²SCAN+rVV10, optB88-vdW and RPBE are single points on those structures. optB88-vdW is close kin to rev-vdW-DF2, so their agreement shows little, and RPBE has no dispersion, so it binds large fragments too weakly. A star marks what is adsorbed. Each fragment is alone in its cell on a clean face, where a film that grows is crowded and rough. Energies are electronic, with no zero-point energy unless they say so. The slab is Ru80, with its lowest 40 atoms held, in a cell of 1.35 nm² by 22.5 Å, with a dipole correction. Its k-mesh is 2×2 shifted for structures and 3×3 for energies, which are extrapolated from a Gaussian smearing of 0.2 eV. Each energy had a search for lower electronic states. rev-vdW-DF2's also tested for a magnet, and the other methods have spin only where it found one. Free molecules and solids were relaxed in rev-vdW-DF2 too, in cells and meshes of their own, and each method has one cutoff for them and the slab. Atoms count as bonded within 1.22 times the sum of their covalent radii plus 0.1 Å, and hollows of different stacking aren't told apart. Wavenumbers are with the slab held still, so by the reduced mass the stretch of a bond to one of its atoms is too low, by up to about half where that atom is much the lighter.", "search": "The learned potential PET-MAD relaxed 40 starts, which were made by docking it at random sites. It then tried 16 changes to the lowest. Another learned potential relaxed 96 more starts. DFT relaxed 5 of the proposed structures.", "known_errors": ["Against 9 binding energies of H, O and small molecules on Ru, Rh and Ir, derived from measurements, the mean absolute error was 0.33 eV (29% of the mean size) in rev-vdW-DF2, 0.49 (43%) in r²SCAN+rVV10, 0.33 (29%) in optB88-vdW and 0.29 (25%) in RPBE. In rev-vdW-DF2, all of them were too strong. RPBE's error is mostly that of NH₃ and two alkanes, which it binds too weakly or not at all. In rev-vdW-DF2, 7 differences between them of over 0.2 eV (0.61 on average) were 25% off, and 100% had the right sign. So rev-vdW-DF2 missed our pass mark (0.2 eV and 25%, with differences under 50% off and 85% right in sign). Trends between faces are barely tested. No measured case had a halogen, a precursor or a large ligand, or was on Mo or a compound.", "A random 75 early fragments were searched again, about three times as hard and from another seed. In rev-vdW-DF2 that found a state over 0.1 eV lower (3% of a mean formation energy) in 6 of them, by at most 0.8 eV. The larger ones among them had had about 50 to 65 starts on PET-MAD, where later ones have 112."], "adsorption_energy_eV": {"reaction": "C2H4(g) → C2H4*", "rev-vdW-DF2": -1.78, "r²SCAN+rVV10": -2.03, "optB88-vdW": -1.71, "RPBE": -1.1, "range": "0.93 eV, 56% of their mean size (0.32 eV without RPBE)", "signs": "agree"}, "formation_energy_eV": {"reaction": "2 CH4(g) → C2H4* + 2 H2(g)", "rev-vdW-DF2": 0.58, "r²SCAN+rVV10": 0.59, "optB88-vdW": 0.61, "RPBE": 1.33, "range": "0.75 eV, 96% of their mean size (0.03 eV without RPBE)", "signs": "agree"}, "desorption": {"about": "Whole, by detailed balance with an ideal gas, assuming that every collision sticks with no barrier, on 15 sites a nm². It may react sooner. The adsorbate's atoms vibrate harmonically on a rigid slab, with imaginary modes and those under 50 cm⁻¹ raised to that, which understates the entropy of what is loosely bound.", "°C": [200, 300, 400], "rev-vdW-DF2_zero_point_change_on_adsorbing_eV": 0.02, "free_energy_of_adsorption_at_10_Pa_eV": {"rev-vdW-DF2": [-0.6, -0.35, -0.11], "r²SCAN+rVV10": [-0.85, -0.6, -0.36], "optB88-vdW": [-0.52, -0.28, -0.04], "RPBE": [0.09, 0.33, 0.57]}, "log10_rate_constant_per_s": {"rev-vdW-DF2": [-2.2, 1.0, 3.3], "r²SCAN+rVV10": [-4.8, -1.2, 1.4], "optB88-vdW": [-1.4, 1.7, 3.8], "RPBE": [5.1, 7.0, 8.4], "range": [9.9, 8.2, 7.0], "range_without_RPBE": [3.4, 2.9, 2.4]}}, "in_rev-vdW-DF2": {"bonded": "C to 1 Ru; C to 2 Ru", "bonds_to_the_slab_Å": {"C1–Ru(s)": [2.13], "C4–Ru(s)": [2.23, 2.36]}, "own_bonds_Å": {"C1–H2": 1.09, "C1–H3": 1.09, "C1–C4": 1.44, "C4–H5": 1.14, "C4–H6": 1.09}, "bader_charge_e": -0.24, "bader_charges_e": {"C1": -0.15, "H2": 0.05, "H3": 0.03, "C4": -0.23, "H5": 0.0, "H6": 0.05}, "work_function_eV": {"clean": 4.87, "with_it": 4.64}, "d_band_centre_of_the_bonded_atoms_when_clean_eV": -1.32, "largest_move_of_a_slab_atom_Å": 0.07, "wavenumbers_cm-1": "84 130 160 350 420 601 747 829 871 985 1118 1162 1344 1412 2592 2998 3064 3083", "poses_and_their_eV_above_it_on_the_structures_mesh": [["C to 1 Ru; C to 2 Ru", 0.0], ["C to 1 Ru; C to 2 Ru", 0.05], ["C to 2 Ru; C to 1 Ru", 0.13]], "structure_Å": "C1 0.00 0.00 1.83; H2 -1.06 -0.24 1.73; H3 0.21 0.87 2.45; C4 0.97 -1.06 1.75; H5 0.55 -2.11 1.81; H6 1.91 -0.96 2.30; Ru(s) 0.90 0.20 -0.09; Ru(s) 1.19 -2.48 -0.11"}, "run_times": ["a search for a fragment's poses with the learned potential PET-MAD (86 atoms): 293 s on 16 vCPUs (Intel Xeon).", "relaxations with a learned potential, and not DFT (86 atoms): 8 s on one shared H100.", "rev-vdW-DF2 relaxation of a slab, 6 runs (80 to 86 atoms): 45 to 608 s each on 16 vCPUs (AMD EPYC, Intel Xeon).", "rev-vdW-DF2 single point on a slab, with a search for lower electronic states, 3 runs (80 to 86 atoms): 29 to 901 s each on 16 vCPUs (AMD EPYC, Intel Xeon).", "r²SCAN+rVV10 single point on a slab, with a search for lower electronic states, 2 runs (80 to 86 atoms): 156 to 408 s each on 16 vCPUs (AMD EPYC, Intel Xeon).", "optB88-vdW single point on a slab, with a search for lower electronic states, 2 runs (80 to 86 atoms): 54 to 99 s each on 16 vCPUs (AMD EPYC).", "RPBE single point on a slab, with a search for lower electronic states, 2 runs (80 to 86 atoms): 37 to 61 s each on 16 vCPUs (AMD EPYC).", "rev-vdW-DF2 force constants of an adsorbate by finite differences in the DFT code (86 atoms): 1,891 s on 16 vCPUs (Intel Xeon)."]}